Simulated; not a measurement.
{"formula": "C6H18O6P3RuS6", "space_group": "C2/c", "property": "Bader charges", "method": {"name": "r²SCAN+rVV10, with Bader's analysis of the density", "program": "our DFT code", "known_error": "In our tests on over 100 crystals, our DFT code's and VASP's mean charges of an element differed by 0.01 e in the median, and by about 0.3 e at most, in perchlorates, where our DFT code's match a calculation with all the electrons."}, "notes": ["Sites are numbered by element in the order of the structure's list, and are given only where an element's atoms differ by 0.05 e or more.", "A Bader charge is not an oxidation state: in a salt it's usually smaller, and in an alloy it also counts how the atoms share the space.", "Our own script averages the atoms' charges, and gives any maximum of the density on a bond between two like atoms of a non-metal or metalloid to those atoms.", "The remaining notes are on the crystal's structure and ground state.", "Without a U, the gap in r²SCAN+rVV10 of a compound with moments on an open d shell can be several times too narrow.", "r²SCAN+rVV10 can choose the wrong magnetic order, or give one to a crystal that really has none."], "caution": "The crystal's structure or ground state is in some doubt; see the notes after the results.", "values": {"mean_charges_e": {"Ru": 0.86, "H": 0.06, "C": 0.41, "P": 2.74, "O": -1.36, "S": -0.75}, "charges_of_unlike_sites_e": {"P1": 2.65, "P2": 2.78, "S1": -0.68, "S2": -0.77, "S3": -0.81}, "mean_basin_volumes_Å3": {"Ru": 14.2, "H": 6.6, "C": 9.1, "P": 6.3, "O": 14.6, "S": 29.3}}, "structure": {"cell": {"a": 13.823, "b": 10.995, "c": 12.574, "beta": 96.43}, "sites": [["Ru", "4e", 0, 0.1593, 0.25], ["H", "8f", 0.0823, 0.1346, 0.9885], ["H", "8f", 0.081, 0.3992, 0.4523], ["H", "8f", 0.0818, 0.1988, 0.8577], ["H", "8f", 0.1074, 0.2984, 0.6613], ["H", "8f", 0.1015, 0.4464, 0.991], ["H", "8f", 0.1605, 0.2596, 0.9677], ["H", "8f", 0.1822, 0.4801, 0.4096], ["H", "8f", 0.209, 0.3029, 0.7627], ["H", "8f", 0.2224, 0.2378, 0.6349], ["C", "8f", 0.1071, 0.4874, 0.4279], ["C", "8f", 0.1265, 0.1776, 0.9326], ["C", "8f", 0.186, 0.308, 0.677], ["P", "4e", 0, 0.436, 0.25], ["P", "8f", 0.1829, 0.0258, 0.351], ["O", "8f", 0.047, 0.468, 0.834], ["O", "8f", 0.2056, 0.0981, 0.913], ["O", "8f", 0.2083, 0.4267, 0.6371], ["S", "8f", 0.0943, 0.3212, 0.1915], ["S", "8f", 0.0909, 0.1315, 0.4228], ["S", "8f", 0.1213, 0.0074, 0.201]], "relaxed_in": "r²SCAN+rVV10", "starting_structure": "a measured one from the Crystallography Open Database"}, "ground_state": {"method": "r²SCAN+rVV10", "program": "our DFT code", "energy_above_hull_meV_per_atom": 155, "magnetic_order": "ferromagnetic", "kind_of_order_is_decided_in_this_method": false}, "notes_on_the_results": {"notes": ["The remaining notes are on the crystal's structure and ground state.", "Its volume ends 7% smaller than in the measured structure from which it began. The calculation leaves out thermal and zero-point expansion.", "The magnetic order is undecided, since the lowest states are too close to rank with confidence. The spins lie 7.2 Å or more apart and hardly couple, so they would be paramagnetic at all but the lowest temperatures.", "The ground state leaves out spin–orbit coupling, which is strong on Ru, and can change or remove the moments, and with them the order and any gap."]}, "run_times": {"this_property": ["Our DFT code, r²SCAN+rVV10 single point with Bader charges (80 atoms, 48 k-points, spin-polarised): 4.5 min on 16 vCPUs (Intel Xeon)."]}}